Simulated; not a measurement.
{"material": "Ni₂Ge on GaAs(110)", "family": "semiconductors under one contact", "design": {"semiconductor": "GaAs", "face": "(110)", "contact": "Ni2Ge"}, "name": "Ni₂Ge on GaAs(110)", "semiconductor": "GaAs", "semiconductor_face": "(110)", "contact": "Ni2Ge", "contact_structure": "Co₂Si type", "contact_space_group": "Pnma", "spin": "none, so any magnetic order is left out", "terminating_element": null, "segregated_element": null, "method": "Periodic cells of alternating semiconductor and contact, each with two interfaces and its own orientation of the contact, which takes the strain. The learned potential PET-MAD chose each cell's endings and arrangement. Our DFT code then relaxed all but the semiconductor's middle in r²SCAN (PAW, 480 eV). A barrier joins r²SCAN's Fermi level to the bulk's HSE06 band edges through the electrostatic potential in that middle, with spin–orbit coupling in the valence edge. It and the interface energy are means of the cell's two interfaces. The interface energy is against the bulk semiconductor and the strained contact, whose strain energy is the learned potential's, at the chemical potentials given, which are in the middle of any range that is left free, and against the pure element for any added atoms. That with no reservoir has each cell at the potentials that favour it least, of those that the two crystals allow. A relaxation has settled once its forces are under 0.12 eV/Å and the next step promises under 0.03 eV, or once they are under 0.35 eV/Å and two steps have gained under 0.03 eV.", "check_against_measurements": {"summary": "The calculated electron barriers were compared with 84 published values, for cleanly laid metals and a few silicides on 16 semiconductors, and their difference between two semiconductors under one contact was 0.42 eV off (root mean square), or 0.38 eV without two partly finished cases. Diamond, SiC, GaN and ZnO were then set aside, as their barriers had been 0.6 to 1.2 eV off in separate checks of changing the contact, and on the other eleven it was 0.30 eV off, against 0.58 eV for predicting none, with barriers that were 0.16 eV too low on average, and nearly 0.4 eV on ZnS, ZnTe and CdTe. The difference between two contacts on one III–V crystal was worse than predicting none, and so was that between two nitrides or other such compounds on Si or Ge. On Ge, counting a later comparison, six of the seven contacts that were calculated under 0.35 eV measure 0.49 to 0.60. The ordered alloys, InAs, GaSb, AlSb, AlP, BP, BAs, BeTe, CdSe, the polar faces of CdS, compound contacts on any of these but Si and Ge, hole barriers, interface energies and the effect of changing the face are unchecked.", "properties": {"electron barrier": {"bar": "missed, with an error in a change of 0.42 eV, against a bar of 0.40 and 1.50 for predicting no change, once two partly finished cases are counted", "least_change_taken_as_resolved": "0.45 eV"}}, "failed": {"a barrier's change between two contacts on one III–V crystal": "an error in a change of 0.22 eV, against a bar of 0.40 and 0.17 for predicting no change", "a barrier's change between two nitrides or other such compounds on Si or Ge": "an error in a change of 0.36 eV, against a bar of 0.40 and 0.26 for predicting no change"}}, "notes": ["with one cell, the barrier is that of the arrangement found, and another search could give a different one", "arsenic's chemical potential is against its layers as r²SCAN relaxed them, which lie much further apart than in grey arsenic", "every interface is clean and at 0 K; the search lets the outer 3 to 4 Å of each crystal mix, which for a reactive metal can take up most or all of the contact, as that may be only 11 Å thick", "the search is short and can miss the lowest arrangement, and the barriers have no image lowering or band bending", "the k-mesh is shifted to leave out the zone's centre, so states at a band's very edge aren't sampled; a negative barrier means that the Fermi level lies in the band, and its size is rough", "VASP supplied the band edges' small steps from the k-mesh to the true extrema, and the spin–orbit shift"], "electron_barrier_eV": 0.55, "hole_barrier_eV": 0.68, "hse06_band_gap_eV": 1.23, "interface_energy_J_per_m2": 1.03, "interface_energy_with_no_reservoir_J_per_m2": 1.06, "values_are": "means over the cells", "cells_without_a_result": 0, "barrier_standard_error_eV": 0.14, "barrier_standard_error_is": "from the 0.14 eV by which such a contact's cells usually scatter", "chemical_potentials_against_the_elements_eV": {"Ga": -0.45, "As": -0.45, "Ni": -0.19, "Ge": -0.39}, "cells": [{"contact_face": "(010)", "contact_strains_percent": [-3.3, -3.7], "area_angstrom2": 68.2, "formula": "As39Ga39Ge28Ni55", "electron_barrier_eV": 0.55, "hole_barrier_eV": 0.68, "interface_energy_J_per_m2": 1.03, "k_mesh": [4, 4, 1], "largest_force_eV_per_angstrom": 0.048, "relaxation_settled": true, "thickest_mixed_layer_angstrom": 0.0, "contact_atoms": 83, "contact_atoms_over_3.6_angstrom_from_the_semiconductors": 60, "structure_from_the_learned_potential": {"lattice_angstrom": [[4.01, 5.671, 0.0], [-8.019, 5.671, 0.0], [-0.079, -2.796, 40.318]], "species": ["Ni", "Ni", "Ni", "Ni", "Ni", "Ni", "Ge", "Ni", "Ge", "Ge", "Ge", "Ni", "Ge", "Ni", "Ni", "Ge", "Ni", "Ge", "Ni", "Ge", "Ni", "Ni", "Ni", "Ni", "As", "Ga", "Ga", "As", "Ga", "As", "As", "As", "As", "Ga", "Ga", "Ga", "Ga", "Ga", "Ga", "As", "As", "As", "Ga", "As", "Ga", "As", "Ga", "As", "Ga", "As", "Ga", "As", "Ga", "As", "Ga", "As", "Ga", "As", "Ga", "As", "Ga", "As", "Ga", "As", "Ga", "As", "Ga", "As", "Ga", "As", "Ga", "As", "Ga", "As", "Ga", "As", "Ga", "As", "Ga", "As", "Ga", "As", "Ga", "As", "As", "As", "As", "Ga", "Ga", "Ga", "Ga", "Ga", "Ga", "As", "As", "As", "As", "As", "Ga", "Ga", "Ga", "As", "Ni", "Ni", "Ni", "Ge", "Ge", "Ni", "Ni", "Ni", "Ge", "Ni", "Ge", "Ge", "Ni", "Ge", "Ge", "Ge", "Ni", "Ni", "Ni", "Ni", "Ni", "Ni", "Ni", "Ni", "Ni", "Ni", "Ni", "Ge", "Ge", "Ni", "Ni", "Ni", "Ni", "Ge", "Ge", "Ge", "Ge", "Ni", "Ni", "Ni", "Ni", "Ni", "Ni", "Ni", "Ni", "Ge", "Ge", "Ni", "Ni", "Ni", "Ni", "Ge", "Ge", "Ni", "Ni", "Ni", "Ni", "Ge", "Ge"], "cartesian_positions_angstrom": [[-2.584, 8.73, -16.524], [-1.733, 5.708, -16.439], [1.451, 5.962, -16.364], [-5.864, 8.335, -16.383], [-4.035, 4.202, -16.235], [-1.959, 2.91, -16.183], [-4.466, 10.234, -16.13], [-6.004, 5.72, -16.146], [0.165, 4.012, -16.047], [-3.859, 6.8, -16.006], [-0.308, 7.507, -15.98], [-0.107, 1.326, -15.989], [-1.889, 9.602, -14.518], [-2.06, 7.261, -14.334], [1.86, 4.268, -14.372], [-2.312, 4.829, -14.382], [-4.182, 8.508, -14.346], [-6.324, 7.35, -14.234], [-0.094, 5.717, -14.205], [2.125, 6.708, -14.173], [-3.746, 11.166, -14.01], [-0.72, 3.042, -13.953], [-3.562, 2.898, -13.951], [-4.486, 5.63, -13.925], [0.112, 4.425, -12.19], [-2.006, 8.227, -12.121], [-5.874, 8.666, -12.002], [-3.843, 9.97, -12.038], [-2.058, 2.956, -11.925], [-4.182, 4.316, -11.95], [-6.004, 7.135, -10.074], [2.005, 7.09, -10.043], [-2.009, 7.044, -10.002], [-0.009, 5.671, -10.014], [-3.986, 11.38, -10.026], [-4.022, 5.694, -9.935], [-5.999, 8.501, -8.026], [-2.004, 2.825, -8.018], [-2.014, 8.508, -8.014], [0.01, 4.233, -8.034], [-4.006, 9.937, -8.032], [-4.016, 4.228, -7.994], [-4.01, 5.671, -6.015], [-2.005, 7.088, -6.015], [0.0, 0.0, -6.015], [-6.015, 7.088, -6.015], [0.0, 5.671, -6.015], [-2.005, 1.418, -6.015], [-2.005, 8.506, -4.01], [-4.01, 4.253, -4.01], [2.005, 2.835, -4.01], [-4.01, 9.924, -4.01], [-2.005, 2.835, -4.01], [0.0, 4.253, -4.01], [-4.01, 5.671, -2.005], [-2.005, 7.088, -2.005], [0.0, 0.0, -2.005], [-6.015, 7.088, -2.005], [0.0, 5.671, -2.005], [-2.005, 1.418, -2.005], [-2.005, 8.506, 0.0], [-4.01, 4.253, 0.0], [2.005, 2.835, 0.0], [-4.01, 9.924, 0.0], [-2.005, 2.835, 0.0], [0.0, 4.253, 0.0], [-4.01, 5.671, 2.005], [-2.005, 7.088, 2.005], [0.0, 0.0, 2.005], [-6.015, 7.088, 2.005], [0.0, 5.671, 2.005], [-2.005, 1.418, 2.005], [-2.005, 8.506, 4.01], [-4.01, 4.253, 4.01], [2.005, 2.835, 4.01], [-4.01, 9.924, 4.01], [-2.005, 2.835, 4.01], [0.0, 4.253, 4.01], [-4.01, 5.671, 6.015], [-2.005, 7.088, 6.015], [0.0, 0.0, 6.015], [-6.015, 7.088, 6.015], [0.0, 5.671, 6.015], [-2.005, 1.418, 6.015], [-4.024, 9.908, 8.003], [0.006, 4.267, 8.03], [-4.001, 4.23, 8.028], [-2.016, 8.506, 8.013], [-6.021, 8.503, 8.018], [-1.987, 2.83, 8.027], [-4.04, 11.319, 9.99], [0.014, 5.731, 10.005], [-4.028, 5.673, 10.002], [-6.038, 7.03, 10.002], [-2.019, 7.096, 10.042], [2.022, 7.132, 10.069], [-4.102, 9.947, 12.002], [0.203, 4.307, 11.994], [-1.823, 2.997, 11.982], [-2.065, 8.544, 12.004], [-5.997, 8.218, 12.115], [-3.868, 4.422, 12.179], [3.535, 5.645, 13.917], [-0.711, 8.746, 13.931], [0.246, 5.47, 13.985], [-1.873, 6.714, 14.078], [1.649, 7.332, 14.195], [-4.145, 5.739, 14.156], [-0.257, 2.821, 14.25], [-2.225, 4.266, 14.296], [-2.367, 10.435, 14.349], [-6.163, 7.256, 14.312], [2.111, 3.933, 14.44], [-4.303, 7.583, 15.734], [-0.149, 7.004, 15.944], [0.108, 1.152, 15.988], [-3.88, 4.071, 16.037], [-0.536, 4.57, 16.058], [1.983, 5.72, 16.105], [-1.984, 8.622, 16.109], [-4.066, 9.893, 16.165], [-2.6, 6.033, 16.262], [-1.925, 2.675, 16.32], [-5.748, 5.781, 16.37], [1.348, 3.098, 16.442], [-1.957, 4.428, 18.157], [-6.01, 7.252, 18.324], [0.512, 5.05, 18.097], [-3.588, 7.945, 18.0], [1.744, 7.014, 18.178], [-2.28, 9.922, 18.114], [0.008, 8.619, 18.073], [-4.053, 11.509, 18.141], [-0.226, 2.667, 18.277], [-4.176, 5.52, 18.227], [-1.452, 6.827, 18.095], [-5.419, 9.618, 18.202], [-0.495, 4.418, 20.108], [-4.486, 7.263, 20.113], [0.014, 6.772, 20.064], [-3.992, 9.616, 20.179], [-1.763, 8.524, 20.066], [2.252, 5.69, 20.192], [-2.456, 6.096, 20.067], [1.545, 3.275, 20.185], [-1.959, 2.583, 20.132], [-5.952, 5.413, 20.106], [-3.722, 4.118, 20.096], [0.297, 1.281, 20.176], [-1.988, 4.426, 21.934], [-5.97, 7.258, 22.06], [0.459, 5.103, 22.164], [-3.503, 7.902, 22.14], [1.719, 7.088, 22.122], [-2.268, 9.872, 22.076], [-0.036, 8.695, 22.15], [-4.019, 11.471, 22.216], [-0.189, 2.681, 22.027], [-4.234, 5.515, 21.971], [-1.409, 6.805, 22.039], [-5.443, 9.651, 22.158]]}, "structure_relaxed_in_r2scan": {"lattice_angstrom": [[4.01, 5.671, 0.0], [-8.019, 5.671, 0.0], [-0.079, -2.809, 40.317]], "species": ["Ni", "Ni", "Ni", "Ni", "Ni", "Ni", "Ge", "Ni", "Ge", "Ge", "Ge", "Ni", "Ge", "Ni", "Ni", "Ge", "Ni", "Ge", "Ni", "Ge", "Ni", "Ni", "Ni", "Ni", "As", "Ga", "Ga", "As", "Ga", "As", "As", "As", "As", "Ga", "Ga", "Ga", "Ga", "Ga", "Ga", "As", "As", "As", "Ga", "As", "Ga", "As", "Ga", "As", "Ga", "As", "Ga", "As", "Ga", "As", "Ga", "As", "Ga", "As", "Ga", "As", "Ga", "As", "Ga", "As", "Ga", "As", "Ga", "As", "Ga", "As", "Ga", "As", "Ga", "As", "Ga", "As", "Ga", "As", "Ga", "As", "Ga", "As", "Ga", "As", "As", "As", "As", "Ga", "Ga", "Ga", "Ga", "Ga", "Ga", "As", "As", "As", "As", "As", "Ga", "Ga", "Ga", "As", "Ni", "Ni", "Ni", "Ge", "Ge", "Ni", "Ni", "Ni", "Ge", "Ni", "Ge", "Ge", "Ni", "Ge", "Ge", "Ge", "Ni", "Ni", "Ni", "Ni", "Ni", "Ni", "Ni", "Ni", "Ni", "Ni", "Ni", "Ge", "Ge", "Ni", "Ni", "Ni", "Ni", "Ge", "Ge", "Ge", "Ge", "Ni", "Ni", "Ni", "Ni", "Ni", "Ni", "Ni", "Ni", "Ge", "Ge", "Ni", "Ni", "Ni", "Ni", "Ge", "Ge", "Ni", "Ni", "Ni", "Ni", "Ge", "Ge"], "cartesian_positions_angstrom": [[-2.59, 8.73, -16.541], [-1.738, 5.726, -16.453], [1.448, 5.966, -16.38], [-5.833, 8.355, -16.412], [-4.025, 4.205, -16.211], [-1.953, 2.915, -16.185], [-4.454, 10.26, -16.128], [-5.995, 5.732, -16.153], [0.169, 4.015, -16.05], [-3.863, 6.805, -15.971], [-0.304, 7.511, -15.952], [-0.101, 1.336, -15.968], [-1.881, 9.625, -14.542], [-2.058, 7.261, -14.325], [1.86, 4.285, -14.38], [-2.347, 4.81, -14.412], [-4.153, 8.543, -14.352], [-6.337, 7.384, -14.266], [-0.111, 5.712, -14.171], [2.118, 6.726, -14.196], [-3.754, 11.179, -13.971], [-0.726, 3.063, -13.944], [-3.61, 2.863, -13.893], [-4.501, 5.652, -13.878], [0.11, 4.41, -12.178], [-1.978, 8.204, -12.129], [-5.907, 8.619, -12.012], [-3.857, 9.909, -12.036], [-2.059, 2.96, -11.926], [-4.181, 4.318, -11.931], [-6.007, 7.129, -10.046], [2.002, 7.089, -10.039], [-2.005, 7.044, -9.984], [-0.008, 5.669, -10.016], [-3.989, 11.374, -10.052], [-4.02, 5.698, -9.928], [-6.002, 8.512, -8.023], [-2.001, 2.824, -8.022], [-2.012, 8.507, -8.018], [0.008, 4.239, -8.026], [-4.003, 9.943, -8.039], [-4.013, 4.232, -7.989], [-4.01, 5.671, -6.015], [-2.005, 7.088, -6.015], [0.0, 0.0, -6.015], [-6.015, 7.088, -6.015], [0.0, 5.671, -6.015], [-2.005, 1.418, -6.015], [-2.005, 8.506, -4.01], [-4.01, 4.253, -4.01], [2.005, 2.835, -4.01], [-4.01, 9.924, -4.01], [-2.005, 2.835, -4.01], [0.0, 4.253, -4.01], [-4.01, 5.671, -2.005], [-2.005, 7.088, -2.005], [0.0, 0.0, -2.005], [-6.015, 7.088, -2.005], [0.0, 5.671, -2.005], [-2.005, 1.418, -2.005], [-2.005, 8.506, 0.0], [-4.01, 4.253, 0.0], [2.005, 2.835, 0.0], [-4.01, 9.924, 0.0], [-2.005, 2.835, 0.0], [0.0, 4.253, 0.0], [-4.01, 5.671, 2.005], [-2.005, 7.088, 2.005], [0.0, 0.0, 2.005], [-6.015, 7.088, 2.005], [0.0, 5.671, 2.005], [-2.005, 1.418, 2.005], [-2.005, 8.506, 4.01], [-4.01, 4.253, 4.01], [2.005, 2.835, 4.01], [-4.01, 9.924, 4.01], [-2.005, 2.835, 4.01], [0.0, 4.253, 4.01], [-4.01, 5.671, 6.015], [-2.005, 7.088, 6.015], [0.0, 0.0, 6.015], [-6.015, 7.088, 6.015], [0.0, 5.671, 6.015], [-2.005, 1.418, 6.015], [-4.019, 9.909, 7.993], [0.014, 4.27, 8.03], [-3.997, 4.23, 8.018], [-2.009, 8.504, 8.017], [-6.017, 8.498, 8.023], [-1.983, 2.838, 8.024], [-4.029, 11.315, 9.986], [0.017, 5.725, 10.021], [-4.018, 5.662, 10.004], [-6.026, 7.02, 9.978], [-2.013, 7.09, 10.027], [2.03, 7.121, 10.04], [-4.108, 9.93, 11.975], [0.208, 4.25, 11.977], [-1.836, 2.962, 11.982], [-2.073, 8.526, 12.006], [-5.964, 8.192, 12.112], [-3.863, 4.397, 12.165], [3.525, 5.634, 13.866], [-0.731, 8.787, 13.937], [0.247, 5.472, 13.942], [-1.867, 6.724, 14.081], [1.644, 7.352, 14.226], [-4.148, 5.743, 14.124], [-0.228, 2.848, 14.256], [-2.224, 4.269, 14.294], [-2.386, 10.442, 14.374], [-6.158, 7.249, 14.292], [2.112, 3.936, 14.468], [-4.316, 7.598, 15.71], [-0.146, 7.003, 15.915], [0.094, 1.14, 15.943], [-3.868, 4.077, 16.043], [-0.529, 4.59, 16.052], [1.981, 5.715, 16.114], [-1.974, 8.624, 16.115], [-4.046, 9.901, 16.151], [-2.621, 6.05, 16.262], [-1.897, 2.686, 16.349], [-5.752, 5.8, 16.388], [1.323, 3.086, 16.464], [-1.968, 4.463, 18.174], [-6.021, 7.274, 18.335], [0.516, 5.039, 18.111], [-3.597, 7.953, 17.99], [1.742, 7.003, 18.181], [-2.288, 9.926, 18.113], [0.019, 8.612, 18.074], [-4.053, 11.526, 18.127], [-0.253, 2.675, 18.306], [-4.192, 5.524, 18.245], [-1.448, 6.835, 18.086], [-5.411, 9.633, 18.188], [-0.498, 4.414, 20.111], [-4.482, 7.267, 20.105], [0.012, 6.748, 20.071], [-3.989, 9.597, 20.166], [-1.739, 8.538, 20.041], [2.28, 5.707, 20.206], [-2.465, 6.114, 20.079], [1.538, 3.293, 20.176], [-1.981, 2.595, 20.137], [-5.963, 5.43, 20.104], [-3.724, 4.123, 20.095], [0.299, 1.286, 20.173], [-1.997, 4.437, 21.922], [-5.971, 7.289, 22.032], [0.444, 5.101, 22.174], [-3.488, 7.89, 22.125], [1.715, 7.077, 22.126], [-2.261, 9.857, 22.069], [-0.028, 8.704, 22.162], [-3.99, 11.462, 22.204], [-0.205, 2.676, 22.009], [-4.252, 5.522, 21.951], [-1.395, 6.813, 22.05], [-5.435, 9.666, 22.161]]}}], "notes_on_the_results": {"notes": ["the calculated gap is 0.2 to 0.4 eV narrower than the measured one"]}, "run_times": ["structure search with the learned potential PET-MAD (161 atoms): 1,029 s on 16 vCPUs (AMD EPYC).", "r²SCAN relaxation in our DFT code (161 atoms): 319 s on 16 vCPUs (AMD EPYC).", "r²SCAN single point in our DFT code (161 atoms): 579 s on 60 vCPUs (AMD EPYC)."]}